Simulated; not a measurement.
{"series": "Quadrupole couplings: perfect cells of amorphous In–Ga–Zn oxide (In:Ga:Zn = 1:3:6)", "what_changes": "the cell, or the atom", "about": "These values are gathered from the members' own records, and the series may have further members that aren't given here. A pair of members is compared in the methods that have both. The methods disagree on it if two put it in opposite orders, each by more than any stated margin, and it's otherwise too close to tell if one is within that margin. Signs are counted likewise. A percentage is null where the mean size is within the margin. Agreement between methods doesn't show that they're right.", "quantities": [{"quantity": "the mean size of ¹¹⁵In's C_Q over a cell's atoms, in MHz", "methods_and_checks": ["Plane-wave PAW DFT in VASP 6.6.1, with the potentials In_d, Ga_d_GW, Zn, O and H, at 450 eV, in a periodic amorphous cell of about 72 metal atoms, made self-consistent at the one k-point (¼, ¼, ¼). Each run begins with a rough one in PBEsol, which in a charged cell gives a BRMIX warning, as it starts from neutral atoms. Every run is a single point at a structure that r²SCAN relaxed in our DFT code, in a cell that a learned potential had quenched. r²SCAN and LAK are meta-GGAs, and HSE06 is a screened hybrid. A quadrupole coupling, as NMR sees it, is C_Q = eQV_zz/h, where V_zz is the largest principal value in size of the electric field gradient at the nucleus, with the atoms at rest and no spin. η is that tensor's asymmetry, from 0 to 1, and near 1 the sign of C_Q means little. Q is 2.85783 for ²H, −25.58 for ¹⁷O, 772 for ¹¹⁵In, 107 for ⁷¹Ga and 122 for ⁶⁷Zn, in mb (Pyykkö, Mol. Phys. 116, 1328, 2018), the last good to 8%. The cores are frozen, so their polarisation is left out. Semicore r²SCAN frees the s and p shells under the metals' d shells, with their _sv_GW potentials at 520 eV. In, Ga and Zn count as bonded to O within 2.65, 2.35 and 2.5 Å, and to H within 2.45, 2.2 and 2.25, and H to O within 1.3. Against PySCF's r²SCAN with all electrons in 11 small molecules, the gradients at In, Ga and Zn were on average 10 to 12% too small with the usual potentials, and 2 to 4% with semicore ones, which free the next s and p shells. With either they were about 4% too small at O, and 3% too large at H. In four cells of amorphous InGaZnO₄, semicore potentials raised In's by 10%, Ga's by 9% and Zn's by 4%. No value here is corrected for that. In five defects' cells with the usual potentials, a cutoff of 600 eV or four k-points moved an element's in r²SCAN by under 1% on average. No larger cell was tried, and no second code has repeated a film. Against seven measured couplings of Zn, Ga and O in crystalline oxides and hydroxides, r²SCAN's median miss was 20%, which misses our bar of 15%, LAK's 20% and HSE06's 18%. r²SCAN's were 20 to 26% too small at three Ga, 43% at the one Zn, and up to 17% too large at three O. With semicore potentials, which we tried afterwards, its median miss was 18%. We found none at In or H, or in a film."], "members": [{"member": "cell 1", "r²SCAN": 182.0, "LAK": 180.0, "HSE06": 193.0, "semicore r²SCAN": 204.0}, {"member": "cell 2", "r²SCAN": 188.0, "LAK": 186.0, "HSE06": 198.0, "semicore r²SCAN": 209.0}, {"member": "cell 3", "r²SCAN": 239.0, "LAK": 236.0, "HSE06": 252.0, "semicore r²SCAN": 262.0}, {"member": "cell 4", "r²SCAN": 263.0, "LAK": 260.0, "HSE06": 278.0, "semicore r²SCAN": 286.0}, {"member": "cell 5", "r²SCAN": 205.0, "LAK": 204.0, "HSE06": 217.0, "semicore r²SCAN": 223.0}, {"member": "cell 6", "r²SCAN": 178.0, "LAK": 177.0, "HSE06": 189.0, "semicore r²SCAN": 191.0}, {"member": "cell 7", "r²SCAN": 181.0, "LAK": 179.0, "HSE06": 191.0, "semicore r²SCAN": 199.0}, {"member": "cell 8", "r²SCAN": 219.0, "LAK": 216.0, "HSE06": 231.0, "semicore r²SCAN": 242.0}], "agreement": {"margin": 2.0, "all methods": {"on_each_member's_sign": {"agree": 8, "disagree": 0}, "on_each_pair's_order": {"agree": 26, "disagree": 0, "too_close_to_tell": 2}}, "LAK against r²SCAN": {"on_each_member's_sign": {"agree": 8, "disagree": 0}, "on_each_pair's_order": {"agree": 26, "disagree": 0, "too_close_to_tell": 2}, "mean_difference": -2.12, "mean_absolute_difference_as_percent_of_the_mean_size": 1.0, "mean_absolute_difference_in_changes_between_members_as_percent_of_their_mean_size": 2.7}, "HSE06 against r²SCAN": {"on_each_member's_sign": {"agree": 8, "disagree": 0}, "on_each_pair's_order": {"agree": 26, "disagree": 0, "too_close_to_tell": 2}, "mean_difference": 11.8, "mean_absolute_difference_as_percent_of_the_mean_size": 5.7, "mean_absolute_difference_in_changes_between_members_as_percent_of_their_mean_size": 5.3}, "semicore r²SCAN against r²SCAN": {"on_each_member's_sign": {"agree": 8, "disagree": 0}, "on_each_pair's_order": {"agree": 27, "disagree": 0, "too_close_to_tell": 1}, "mean_difference": 20.1, "mean_absolute_difference_as_percent_of_the_mean_size": 9.7, "mean_absolute_difference_in_changes_between_members_as_percent_of_their_mean_size": 11.0}}}, {"quantity": "the mean size of ⁷¹Ga's C_Q over a cell's atoms, in MHz", "methods_and_checks": ["Plane-wave PAW DFT in VASP 6.6.1, with the potentials In_d, Ga_d_GW, Zn, O and H, at 450 eV, in a periodic amorphous cell of about 72 metal atoms, made self-consistent at the one k-point (¼, ¼, ¼). Each run begins with a rough one in PBEsol, which in a charged cell gives a BRMIX warning, as it starts from neutral atoms. Every run is a single point at a structure that r²SCAN relaxed in our DFT code, in a cell that a learned potential had quenched. r²SCAN and LAK are meta-GGAs, and HSE06 is a screened hybrid. A quadrupole coupling, as NMR sees it, is C_Q = eQV_zz/h, where V_zz is the largest principal value in size of the electric field gradient at the nucleus, with the atoms at rest and no spin. η is that tensor's asymmetry, from 0 to 1, and near 1 the sign of C_Q means little. Q is 2.85783 for ²H, −25.58 for ¹⁷O, 772 for ¹¹⁵In, 107 for ⁷¹Ga and 122 for ⁶⁷Zn, in mb (Pyykkö, Mol. Phys. 116, 1328, 2018), the last good to 8%. The cores are frozen, so their polarisation is left out. Semicore r²SCAN frees the s and p shells under the metals' d shells, with their _sv_GW potentials at 520 eV. In, Ga and Zn count as bonded to O within 2.65, 2.35 and 2.5 Å, and to H within 2.45, 2.2 and 2.25, and H to O within 1.3. Against PySCF's r²SCAN with all electrons in 11 small molecules, the gradients at In, Ga and Zn were on average 10 to 12% too small with the usual potentials, and 2 to 4% with semicore ones, which free the next s and p shells. With either they were about 4% too small at O, and 3% too large at H. In four cells of amorphous InGaZnO₄, semicore potentials raised In's by 10%, Ga's by 9% and Zn's by 4%. No value here is corrected for that. In five defects' cells with the usual potentials, a cutoff of 600 eV or four k-points moved an element's in r²SCAN by under 1% on average. No larger cell was tried, and no second code has repeated a film. Against seven measured couplings of Zn, Ga and O in crystalline oxides and hydroxides, r²SCAN's median miss was 20%, which misses our bar of 15%, LAK's 20% and HSE06's 18%. r²SCAN's were 20 to 26% too small at three Ga, 43% at the one Zn, and up to 17% too large at three O. With semicore potentials, which we tried afterwards, its median miss was 18%. We found none at In or H, or in a film."], "members": [{"member": "cell 1", "r²SCAN": 19.0, "LAK": 19.0, "HSE06": 19.8, "semicore r²SCAN": 20.7}, {"member": "cell 2", "r²SCAN": 18.1, "LAK": 18.1, "HSE06": 18.9, "semicore r²SCAN": 19.6}, {"member": "cell 3", "r²SCAN": 14.4, "LAK": 14.4, "HSE06": 15.0, "semicore r²SCAN": 15.6}, {"member": "cell 4", "r²SCAN": 15.2, "LAK": 15.2, "HSE06": 15.8, "semicore r²SCAN": 16.5}, {"member": "cell 5", "r²SCAN": 15.8, "LAK": 15.9, "HSE06": 16.5, "semicore r²SCAN": 17.3}, {"member": "cell 6", "r²SCAN": 18.4, "LAK": 18.5, "HSE06": 19.2, "semicore r²SCAN": 20.1}, {"member": "cell 7", "r²SCAN": 14.3, "LAK": 14.3, "HSE06": 14.8, "semicore r²SCAN": 15.5}, {"member": "cell 8", "r²SCAN": 14.1, "LAK": 14.1, "HSE06": 14.6, "semicore r²SCAN": 15.4}], "agreement": {"margin": 0.2, "all methods": {"on_each_member's_sign": {"agree": 8, "disagree": 0}, "on_each_pair's_order": {"agree": 25, "disagree": 0, "too_close_to_tell": 3}}, "LAK against r²SCAN": {"on_each_member's_sign": {"agree": 8, "disagree": 0}, "on_each_pair's_order": {"agree": 26, "disagree": 0, "too_close_to_tell": 2}, "mean_difference": 0.025, "mean_absolute_difference_as_percent_of_the_mean_size": 0.2, "mean_absolute_difference_in_changes_between_members_as_percent_of_their_mean_size": 1.8}, "HSE06 against r²SCAN": {"on_each_member's_sign": {"agree": 8, "disagree": 0}, "on_each_pair's_order": {"agree": 26, "disagree": 0, "too_close_to_tell": 2}, "mean_difference": 0.662, "mean_absolute_difference_as_percent_of_the_mean_size": 4.1, "mean_absolute_difference_in_changes_between_members_as_percent_of_their_mean_size": 6.5}, "semicore r²SCAN against r²SCAN": {"on_each_member's_sign": {"agree": 8, "disagree": 0}, "on_each_pair's_order": {"agree": 25, "disagree": 0, "too_close_to_tell": 3}, "mean_difference": 1.43, "mean_absolute_difference_as_percent_of_the_mean_size": 8.8, "mean_absolute_difference_in_changes_between_members_as_percent_of_their_mean_size": 10.2}}}, {"quantity": "the mean size of ⁶⁷Zn's C_Q over a cell's atoms, in MHz", "methods_and_checks": ["Plane-wave PAW DFT in VASP 6.6.1, with the potentials In_d, Ga_d_GW, Zn, O and H, at 450 eV, in a periodic amorphous cell of about 72 metal atoms, made self-consistent at the one k-point (¼, ¼, ¼). Each run begins with a rough one in PBEsol, which in a charged cell gives a BRMIX warning, as it starts from neutral atoms. Every run is a single point at a structure that r²SCAN relaxed in our DFT code, in a cell that a learned potential had quenched. r²SCAN and LAK are meta-GGAs, and HSE06 is a screened hybrid. A quadrupole coupling, as NMR sees it, is C_Q = eQV_zz/h, where V_zz is the largest principal value in size of the electric field gradient at the nucleus, with the atoms at rest and no spin. η is that tensor's asymmetry, from 0 to 1, and near 1 the sign of C_Q means little. Q is 2.85783 for ²H, −25.58 for ¹⁷O, 772 for ¹¹⁵In, 107 for ⁷¹Ga and 122 for ⁶⁷Zn, in mb (Pyykkö, Mol. Phys. 116, 1328, 2018), the last good to 8%. The cores are frozen, so their polarisation is left out. Semicore r²SCAN frees the s and p shells under the metals' d shells, with their _sv_GW potentials at 520 eV. In, Ga and Zn count as bonded to O within 2.65, 2.35 and 2.5 Å, and to H within 2.45, 2.2 and 2.25, and H to O within 1.3. Against PySCF's r²SCAN with all electrons in 11 small molecules, the gradients at In, Ga and Zn were on average 10 to 12% too small with the usual potentials, and 2 to 4% with semicore ones, which free the next s and p shells. With either they were about 4% too small at O, and 3% too large at H. In four cells of amorphous InGaZnO₄, semicore potentials raised In's by 10%, Ga's by 9% and Zn's by 4%. No value here is corrected for that. In five defects' cells with the usual potentials, a cutoff of 600 eV or four k-points moved an element's in r²SCAN by under 1% on average. No larger cell was tried, and no second code has repeated a film. Against seven measured couplings of Zn, Ga and O in crystalline oxides and hydroxides, r²SCAN's median miss was 20%, which misses our bar of 15%, LAK's 20% and HSE06's 18%. r²SCAN's were 20 to 26% too small at three Ga, 43% at the one Zn, and up to 17% too large at three O. With semicore potentials, which we tried afterwards, its median miss was 18%. We found none at In or H, or in a film."], "members": [{"member": "cell 1", "r²SCAN": 22.4, "LAK": 22.8, "HSE06": 23.0, "semicore r²SCAN": 23.3}, {"member": "cell 2", "r²SCAN": 21.7, "LAK": 22.1, "HSE06": 22.2, "semicore r²SCAN": 22.5}, {"member": "cell 3", "r²SCAN": 24.6, "LAK": 25.0, "HSE06": 25.1, "semicore r²SCAN": 25.3}, {"member": "cell 4", "r²SCAN": 22.8, "LAK": 23.2, "HSE06": 23.4, "semicore r²SCAN": 23.5}, {"member": "cell 5", "r²SCAN": 20.5, "LAK": 20.9, "HSE06": 20.9, "semicore r²SCAN": 21.2}, {"member": "cell 6", "r²SCAN": 21.6, "LAK": 21.9, "HSE06": 22.1, "semicore r²SCAN": 22.4}, {"member": "cell 7", "r²SCAN": 21.1, "LAK": 21.4, "HSE06": 21.6, "semicore r²SCAN": 21.8}, {"member": "cell 8", "r²SCAN": 23.6, "LAK": 24.0, "HSE06": 24.3, "semicore r²SCAN": 24.6}], "agreement": {"margin": 0.2, "all methods": {"on_each_member's_sign": {"agree": 8, "disagree": 0}, "on_each_pair's_order": {"agree": 26, "disagree": 0, "too_close_to_tell": 2}}, "LAK against r²SCAN": {"on_each_member's_sign": {"agree": 8, "disagree": 0}, "on_each_pair's_order": {"agree": 27, "disagree": 0, "too_close_to_tell": 1}, "mean_difference": 0.375, "mean_absolute_difference_as_percent_of_the_mean_size": 1.7, "mean_absolute_difference_in_changes_between_members_as_percent_of_their_mean_size": 2.6}, "HSE06 against r²SCAN": {"on_each_member's_sign": {"agree": 8, "disagree": 0}, "on_each_pair's_order": {"agree": 27, "disagree": 0, "too_close_to_tell": 1}, "mean_difference": 0.537, "mean_absolute_difference_as_percent_of_the_mean_size": 2.4, "mean_absolute_difference_in_changes_between_members_as_percent_of_their_mean_size": 6.4}, "semicore r²SCAN against r²SCAN": {"on_each_member's_sign": {"agree": 8, "disagree": 0}, "on_each_pair's_order": {"agree": 26, "disagree": 0, "too_close_to_tell": 2}, "mean_difference": 0.787, "mean_absolute_difference_as_percent_of_the_mean_size": 3.5, "mean_absolute_difference_in_changes_between_members_as_percent_of_their_mean_size": 7.7}}}, {"quantity": "the mean size of ¹⁷O's C_Q over a cell's atoms, in MHz", "methods_and_checks": ["Plane-wave PAW DFT in VASP 6.6.1, with the potentials In_d, Ga_d_GW, Zn, O and H, at 450 eV, in a periodic amorphous cell of about 72 metal atoms, made self-consistent at the one k-point (¼, ¼, ¼). Each run begins with a rough one in PBEsol, which in a charged cell gives a BRMIX warning, as it starts from neutral atoms. Every run is a single point at a structure that r²SCAN relaxed in our DFT code, in a cell that a learned potential had quenched. r²SCAN and LAK are meta-GGAs, and HSE06 is a screened hybrid. A quadrupole coupling, as NMR sees it, is C_Q = eQV_zz/h, where V_zz is the largest principal value in size of the electric field gradient at the nucleus, with the atoms at rest and no spin. η is that tensor's asymmetry, from 0 to 1, and near 1 the sign of C_Q means little. Q is 2.85783 for ²H, −25.58 for ¹⁷O, 772 for ¹¹⁵In, 107 for ⁷¹Ga and 122 for ⁶⁷Zn, in mb (Pyykkö, Mol. Phys. 116, 1328, 2018), the last good to 8%. The cores are frozen, so their polarisation is left out. Semicore r²SCAN frees the s and p shells under the metals' d shells, with their _sv_GW potentials at 520 eV. In, Ga and Zn count as bonded to O within 2.65, 2.35 and 2.5 Å, and to H within 2.45, 2.2 and 2.25, and H to O within 1.3. Against PySCF's r²SCAN with all electrons in 11 small molecules, the gradients at In, Ga and Zn were on average 10 to 12% too small with the usual potentials, and 2 to 4% with semicore ones, which free the next s and p shells. With either they were about 4% too small at O, and 3% too large at H. In four cells of amorphous InGaZnO₄, semicore potentials raised In's by 10%, Ga's by 9% and Zn's by 4%. No value here is corrected for that. In five defects' cells with the usual potentials, a cutoff of 600 eV or four k-points moved an element's in r²SCAN by under 1% on average. No larger cell was tried, and no second code has repeated a film. Against seven measured couplings of Zn, Ga and O in crystalline oxides and hydroxides, r²SCAN's median miss was 20%, which misses our bar of 15%, LAK's 20% and HSE06's 18%. r²SCAN's were 20 to 26% too small at three Ga, 43% at the one Zn, and up to 17% too large at three O. With semicore potentials, which we tried afterwards, its median miss was 18%. We found none at In or H, or in a film."], "members": [{"member": "cell 1", "r²SCAN": 3.62, "LAK": 3.41, "HSE06": 3.77, "semicore r²SCAN": 3.63}, {"member": "cell 2", "r²SCAN": 3.25, "LAK": 3.07, "HSE06": 3.38, "semicore r²SCAN": 3.25}, {"member": "cell 3", "r²SCAN": 3.78, "LAK": 3.54, "HSE06": 3.93, "semicore r²SCAN": 3.79}, {"member": "cell 4", "r²SCAN": 3.49, "LAK": 3.28, "HSE06": 3.62, "semicore r²SCAN": 3.49}, {"member": "cell 5", "r²SCAN": 3.36, "LAK": 3.18, "HSE06": 3.49, "semicore r²SCAN": 3.36}, {"member": "cell 6", "r²SCAN": 3.57, "LAK": 3.37, "HSE06": 3.71, "semicore r²SCAN": 3.57}, {"member": "cell 7", "r²SCAN": 3.85, "LAK": 3.59, "HSE06": 4.0, "semicore r²SCAN": 3.85}, {"member": "cell 8", "r²SCAN": 3.74, "LAK": 3.51, "HSE06": 3.88, "semicore r²SCAN": 3.74}], "agreement": {"margin": 0.02, "all methods": {"on_each_member's_sign": {"agree": 8, "disagree": 0}, "on_each_pair's_order": {"agree": 28, "disagree": 0}}, "LAK against r²SCAN": {"on_each_member's_sign": {"agree": 8, "disagree": 0}, "on_each_pair's_order": {"agree": 28, "disagree": 0}, "mean_difference": -0.214, "mean_absolute_difference_as_percent_of_the_mean_size": 6.0, "mean_absolute_difference_in_changes_between_members_as_percent_of_their_mean_size": 13.4}, "HSE06 against r²SCAN": {"on_each_member's_sign": {"agree": 8, "disagree": 0}, "on_each_pair's_order": {"agree": 28, "disagree": 0}, "mean_difference": 0.14, "mean_absolute_difference_as_percent_of_the_mean_size": 3.9, "mean_absolute_difference_in_changes_between_members_as_percent_of_their_mean_size": 4.2}, "semicore r²SCAN against r²SCAN": {"on_each_member's_sign": {"agree": 8, "disagree": 0}, "on_each_pair's_order": {"agree": 28, "disagree": 0}, "mean_difference": 0.0025, "mean_absolute_difference_as_percent_of_the_mean_size": 0.1, "mean_absolute_difference_in_changes_between_members_as_percent_of_their_mean_size": 1.7}}}]}